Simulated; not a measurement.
{"formula": "TiGaSi", "space_group": "Cmcm", "property": "relaxed structure and formation energy", "method": {"name": "r²SCAN", "program": "dft", "known_error": "On alloys and other crystals with few anions or none in our tests, it missed measured formation enthalpies by 0.05 eV per atom and volumes by 1.5% on average. Its competing phases and elements may have used any of our builds. Put on one zero, their energies agreed within 0.13 meV per atom in nine of ten, but about one magnetic run in fifty ended in another state."}, "notes": ["A learned potential took the relaxation's first steps, and DFT finished it. No distortion of lower symmetry was looked for, except any that an order of spins or orbitals brings, so the crystal may be unstable against one.", "The hull is built from a list of measured and predicted phases of these elements, in the same method. Most of those were relaxed by a learned potential and then loosely by DFT, which in a few left the potential's cell as it was.", "In our tests the cohesive energies of 22 transition metals missed by 0.4 eV per atom on average, and a compound carries its elements' errors in proportion.", "The states at the Fermi level are averaged over about 0.1 eV.", "The formation energy is relative to ω-Ti (lower in r²SCAN than its usual form), α-Ga and diamond Si.", "The TiSi₂ in the mixture lies 23 meV per atom below its usual form, which is in space group Fddd (COD 1532210).", "Our list of phases has no other structure of this formula, so none was compared."], "values": {"formation_energy_eV_per_atom": -0.51, "energy_above_hull_meV_per_atom": 26, "cohesive_energy_eV_per_atom": 4.57, "band_gap_eV": 0.0, "states_at_fermi_level_per_eV_per_atom": 0.5, "unenhanced_sommerfeld_coefficient_mJ_per_K2_per_mol_of_atoms": 1.18, "density_g_per_cm3": 5.4, "volume_Å3_per_atom": 14.94, "magnetic_order": "none", "dimensions_of_bonding": 3, "is_polar": false, "nearest_neighbours_Å": {"Si–Si": 2.46, "Ga–Ga": 2.57, "Ti–Si": 2.6}, "neighbours": {"Ti": "6 Si (4 at 2.60 and 2 at 2.77 Å), 4 Ga (2 at 2.78 and 2 at 2.85 Å) and 2 Ti at 3.08 Å [distorted cuboctahedron]", "Ga": "4 Ga at 2.57 Å, 4 Ti (2 at 2.78 and 2 at 2.85 Å) and 4 Si (2 at 3.11 and 2 at 3.17 Å)", "Si": "2 Si at 2.46 Å, 6 Ti (4 at 2.60 and 2 at 2.77 Å) and 4 Ga (2 at 3.11 and 2 at 3.17 Å)"}, "lowest_mixture_of_other_formulas": [{"formula": "TiGa3", "space_group": "I4/mmm", "share_of_atoms": 0.444, "formation_energy_eV_per_atom": -0.397, "structure_is_from": "the Materials Project"}, {"formula": "TiSi2", "space_group": "Cmcm", "share_of_atoms": 0.333, "formation_energy_eV_per_atom": -0.547, "structure_is_from": "the Materials Project"}, {"formula": "TiSi", "space_group": "Pnma", "share_of_atoms": 0.222, "formation_energy_eV_per_atom": -0.796, "structure_is_from": "the Materials Project"}], "energy_above_that_mixture_meV_per_atom": 26}, "structure": {"cell": {"a": 3.649, "b": 13.591, "c": 3.615}, "sites": [["Ti", "4c", 0, 0.0919, 0.25], ["Ga", "4c", 0, 0.7529, 0.25], ["Si", "4c", 0, 0.4384, 0.25]], "relaxed_in": "r²SCAN", "before_relaxation": {"source": "a calculated one from the Alexandria database", "space_group": "Cmcm", "cell": {"a": 3.669, "b": 13.667, "c": 3.639}, "sites": [["Ti", "4c", 0, 0.0914, 0.25], ["Ga", "4c", 0, 0.7532, 0.25], ["Si", "4c", 0, 0.4377, 0.25]]}}, "notes_on_the_results": {"notes": ["The relaxed crystal is itself among the listed phases, one from Alexandria.", "No lower state came from starting with parallel or opposed spins."]}, "run_times": {"relaxation_and_ground_state": ["The learned potential PET-MAD, first guess at the structure, which DFT may not use (6 atoms): 15 s on 4 vCPUs (AMD EPYC).", "r²SCAN single point, 11 runs: from 5 s (6 atoms, 384 k-points, spin-polarised, light settings) to 31 s (12 atoms, 192 k-points, spin-polarised, light settings) on 4 vCPUs, summing to 2.3 min.", "r²SCAN relaxation (6 atoms, 448 k-points, 5 steps): 9 s on 4 vCPUs (AMD EPYC 9R45).", "r²SCAN single point with band energies (6 atoms, 512 k-points, bands at 400 k-points): 12 s on 4 vCPUs (Intel Xeon 6975P-C).", "Together these used 12 vCPU-minutes."]}}